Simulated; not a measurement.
{"material": "Ag(111) on LiNbO₃(11−20) (lithium niobate structure)", "family": "metal films on oxides and halides", "design": {"metal": "Ag(111)", "substrate": "LiNbO3(11-20)"}, "interface": "Ag(111) on LiNbO₃(11−20) (lithium niobate structure)", "metal_structure": "fcc", "model": "A clean film on a clean face, at 0 K. It is strained to a common cell with at least six of its atoms to a layer, and never to a smaller one or a multiple of that, even where the two lattices match, so it usually meets the face at many different sites. The work of adhesion is the work to part them, or twice the metal's surface energy if that is less. The contact angle follows from it by the Young–Dupré equation.", "method": "r²SCAN+rVV10 with PAW at 450 eV, in the DFT code. The learned potential PET-MAD searched for the face's reconstruction and the film's placing, and DFT relaxed the lowest that it found, with the ceramic's lower half held and the film's outer layers rigid. There is no dipole correction. Each material's crystal and surface energy, and an insulator's band edges, were calculated once beforehand, and aren't among this design's timed runs.", "check_against_measurements": {"summary": "The work of adhesion was compared with published wetting, mostly read at second hand (Harding 1970, Ogino 1973, Li 1992, Gladkikh 2015, and others). Nearly all is of liquid drops, whose works were divided by 0.78, the median ratio of the liquids' measured tensions to the calculated surface energies. On 46 pairs, changes were 0.73 J/m² off, against 0.84 for predicting none, but changes of substrate alone were no better than predicting none, and Fe, Co and Ni on silica came out about 1 J/m² too low. So the least change is supported only for a change of metal. A single contact angle, fitted to all pairs, does better, at 0.60. Pairs that reacted in the laboratory were left out, though some are allowed here, such as Ti on MgO. The angle was not scored, and the height and the barrier are unchecked. Three pairs that were found later, on Y₂O₃ and BaTiO₃, were missed by 0.4 to 0.6 J/m², and leave those figures nearly as they are. Only 16 of the listed crystals were compared, so the rest are unchecked, as are films of Sb, Bi and compounds.", "properties": {"work of adhesion": {"bar": "missed, with an error in a change of 0.73 J/m² where at most 0.45 was allowed, and 73% of signs right where 80% were needed", "least_change_taken_as_resolved": "0.8 J/m²"}}, "failed": {"a work of adhesion's change between two substrates": "an error in a change of 0.68 J/m², against a bar of 0.45 and 0.60 for predicting no change"}}, "warnings": ["A barrier below about 1 eV may be no barrier at all, since r²SCAN's Fermi level stops near its own conduction edge, which lies up to 0.8 eV below HSE06's.", "There is no Hubbard U, and no spin unless the metal is a magnet, so electrons that pass to the oxide's cations are poorly described."], "work_of_adhesion_J_per_m2": 0.62, "work_to_part_J_per_m2": 0.62, "work_to_part_before_sides_relax_J_per_m2": 0.67, "work_to_part_by_PET_MAD_J_per_m2": 0.36, "given_back_as_sides_relax_J_per_m2": {"film": 0.01, "ceramic": 0.05}, "contact_angle_degrees": 120, "metal_surface_energy_J_per_m2": 1.24, "ceramic_surface_energy_mean_of_both_faces_J_per_m2": 1.41, "first_layer_above_highest_ceramic_atom_angstrom": 2.25, "first_layer_to_nearest_ceramic_atom": {"Ag–O": {"least_angstrom": 2.33, "mean_angstrom": 2.86, "film_atoms": 11, "film_atoms_near_the_least": 5, "near_means_within_angstrom": 0.35}, "Ag–Li": {"least_angstrom": 3.15, "mean_angstrom": 3.49, "film_atoms": 11, "film_atoms_near_the_least": 6, "near_means_within_angstrom": 0.35}, "Ag–Nb": {"least_angstrom": 3.4, "mean_angstrom": 3.67, "film_atoms": 11, "film_atoms_near_the_least": 7, "near_means_within_angstrom": 0.35}}, "in_the_top_angstrom_of_a_cell_of_the_bare_face": "3 O, 2 Li and 2 Nb", "area_angstrom2": 81.8, "film_principal_strains": [0.0592, -0.0242], "angle_as_laid_between_film_shortest_in_plane_bond_and_face_shortest_repeat_degrees": 13.1, "k_mesh": [4, 3, 1], "electron_barrier_with_HSE06_edges_eV": 0.83, "ceramic_HSE06_gap_on_its_mesh_eV": 5.07, "barrier_range_over_the_middle_atoms_eV": 0.46, "barrier_definition": "The bulk's HSE06 conduction edge, lined up on the electrostatic potential at the slab's middle atoms, less the slab's r²SCAN+rVV10 Fermi level. The range is the span of those atoms' line-ups. That span is between single sites of a thin, relaxed slab, and isn't the mean's error. In 173 test designs the innermost atoms alone moved the mean by at most about 0.25 eV.", "bulk_HSE06_and_r2SCAN_edges_seconds_on_16_CPUs": 8, "crystals": ["LiNbO₃ is indexed in R3c, with a = 5.114 Å, c = 13.845 Å, as DFT relaxed it. It started from the Crystallography Open Database's entry 2101175, which PET-MAD relaxed first."], "structure_relaxed_by_PET_MAD": {"cell_angstrom": [[-7.495, 0.0, 0.0], [-1.03, -10.909, 0.0], [0.0, 0.0, 29.895]], "elements": ["O", "O", "O", "O", "O", "O", "Li", "Li", "Li", "Li", "Nb", "Nb", "Nb", "Nb", "O", "O", "O", "O", "O", "O", "O", "O", "O", "O", "O", "O", "Li", "Li", "Li", "Li", "Nb", "Nb", "Nb", "Nb", "O", "O", "O", "O", "O", "O", "O", "O", "O", "O", "O", "O", "Li", "Li", "Li", "Li", "Nb", "Nb", "Nb", "Nb", "O", "O", "O", "O", "O", "O", "O", "O", "O", "O", "O", "O", "Li", "Li", "Li", "Li", "Nb", "Nb", "Nb", "Nb", "O", "O", "O", "O", "O", "O", "Ag", "Ag", "Ag", "Ag", "Ag", "Ag", "Ag", "Ag", "Ag", "Ag", "Ag", "Ag", "Ag", "Ag", "Ag", "Ag", "Ag", "Ag", "Ag", "Ag", "Ag", "Ag", "Ag", "Ag", "Ag", "Ag", "Ag", "Ag", "Ag", "Ag", "Ag", "Ag", "Ag", "Ag", "Ag", "Ag", "Ag", "Ag", "Ag", "Ag", "Ag", "Ag", "Ag", "Ag"], "positions_angstrom": [[-5.148, -4.038, 5.5], [-5.663, -9.493, 5.5], [-1.636, -0.36, 5.59], [-2.151, -5.815, 5.59], [-7.332, -2.372, 5.725], [-7.847, -7.826, 5.725], [-7.872, -4.988, 6.167], [-8.387, -10.443, 6.167], [-4.017, -5.349, 6.216], [-4.532, -10.804, 6.216], [-1.603, -1.906, 6.498], [-2.118, -7.36, 6.498], [-5.532, -2.584, 6.416], [-6.047, -8.039, 6.416], [-3.589, -1.994, 6.51], [-4.104, -7.449, 6.51], [-5.825, -0.501, 7.259], [-6.34, -5.956, 7.259], [-1.396, -3.874, 7.388], [-1.911, -9.328, 7.388], [-1.102, -1.205, 8.132], [-1.617, -6.659, 8.132], [-5.934, -3.222, 8.112], [-6.449, -8.677, 8.112], [-3.88, -4.878, 8.302], [-4.396, -10.332, 8.302], [-4.112, -2.791, 9.195], [-4.627, -8.245, 9.195], [-7.661, -2.682, 9.07], [-8.176, -8.136, 9.07], [-5.894, -5.2, 8.887], [-6.409, -10.655, 8.887], [-2.092, -4.782, 8.903], [-2.608, -10.237, 8.903], [-7.602, -4.854, 9.646], [-8.118, -10.308, 9.646], [-2.247, -3.182, 9.888], [-2.762, -8.636, 9.888], [-4.833, -1.161, 9.973], [-5.348, -6.616, 9.973], [-5.119, -3.902, 10.613], [-5.632, -9.358, 10.613], [-2.028, -0.44, 10.661], [-2.544, -5.896, 10.662], [-7.324, -2.09, 10.975], [-7.838, -7.551, 10.976], [-7.847, -5.405, 11.428], [-8.367, -10.86, 11.426], [-4.376, -5.522, 11.366], [-3.864, -0.073, 11.358], [-1.825, -2.052, 11.574], [-2.339, -7.508, 11.576], [-5.588, -2.469, 11.671], [-6.101, -7.926, 11.674], [-3.608, -2.158, 12.23], [-4.121, -7.622, 12.236], [-5.645, -0.462, 12.442], [-6.153, -5.926, 12.442], [-1.298, -3.933, 12.423], [-1.822, -9.398, 12.422], [-1.211, -1.179, 13.209], [-1.722, -6.633, 13.208], [-6.051, -3.207, 13.348], [-6.569, -8.657, 13.353], [-3.81, -4.671, 13.815], [-4.327, -10.125, 13.861], [-3.706, -2.617, 14.231], [-4.211, -8.062, 14.244], [-7.651, -2.32, 14.309], [-8.152, -7.766, 14.321], [-5.765, -5.24, 14.111], [-6.292, -10.694, 14.114], [-1.882, -4.724, 13.969], [-2.394, -10.178, 13.976], [-7.561, -5.218, 14.786], [-8.089, -10.693, 14.806], [-1.877, -3.235, 15.07], [-2.344, -8.678, 15.059], [-4.679, -1.217, 15.048], [-5.153, -6.639, 15.082], [-7.253, -3.296, 17.41], [-9.576, -5.303, 17.428], [-9.167, -8.235, 17.327], [-7.699, -0.32, 17.348], [-12.159, -4.266, 17.411], [-11.81, -7.226, 17.352], [-11.393, -10.249, 17.374], [-9.876, -2.317, 17.304], [-6.954, -6.254, 17.381], [-14.002, -9.206, 17.393], [-12.539, -1.33, 17.359], [-6.721, -1.705, 19.694], [-8.969, -3.698, 19.712], [-8.576, -6.716, 19.695], [-8.191, -9.654, 19.69], [-11.58, -2.691, 19.696], [-11.21, -5.705, 19.724], [-10.814, -8.659, 19.679], [-9.368, -0.746, 19.659], [-13.839, -4.708, 19.722], [-13.434, -7.665, 19.714], [-13.045, -10.655, 19.702], [-6.172, -0.16, 22.042], [-8.403, -2.143, 22.042], [-8.003, -5.118, 22.042], [-7.602, -8.093, 22.042], [-11.035, -1.151, 22.042], [-10.635, -4.126, 22.042], [-10.234, -7.102, 22.042], [-9.834, -10.077, 22.042], [-13.266, -3.135, 22.042], [-12.866, -6.11, 22.042], [-12.466, -9.085, 22.042], [-7.392, -3.465, 24.395], [-9.624, -5.449, 24.395], [-9.223, -8.424, 24.395], [-7.793, -0.49, 24.395], [-12.256, -4.457, 24.395], [-11.855, -7.432, 24.395], [-11.455, -10.408, 24.395], [-10.024, -2.474, 24.395], [-6.992, -6.44, 24.395], [-14.087, -9.416, 24.395], [-12.656, -1.482, 24.395]]}, "structure_relaxed_by_DFT": {"cell_angstrom": [[-7.495, 0.0, 0.0], [-1.03, -10.909, 0.0], [0.0, 0.0, 29.895]], "elements": ["O", "O", "O", "O", "O", "O", "Li", "Li", "Li", "Li", "Nb", "Nb", "Nb", "Nb", "O", "O", "O", "O", "O", "O", "O", "O", "O", "O", "O", "O", "Li", "Li", "Li", "Li", "Nb", "Nb", "Nb", "Nb", "O", "O", "O", "O", "O", "O", "O", "O", "O", "O", "O", "O", "Li", "Li", "Li", "Li", "Nb", "Nb", "Nb", "Nb", "O", "O", "O", "O", "O", "O", "O", "O", "O", "O", "O", "O", "Li", "Li", "Li", "Li", "Nb", "Nb", "Nb", "Nb", "O", "O", "O", "O", "O", "O", "Ag", "Ag", "Ag", "Ag", "Ag", "Ag", "Ag", "Ag", "Ag", "Ag", "Ag", "Ag", "Ag", "Ag", "Ag", "Ag", "Ag", "Ag", "Ag", "Ag", "Ag", "Ag", "Ag", "Ag", "Ag", "Ag", "Ag", "Ag", "Ag", "Ag", "Ag", "Ag", "Ag", "Ag", "Ag", "Ag", "Ag", "Ag", "Ag", "Ag", "Ag", "Ag", "Ag", "Ag"], "positions_angstrom": [[-5.148, -4.038, 5.5], [-5.663, -9.493, 5.5], [-1.636, -0.36, 5.59], [-2.151, -5.815, 5.59], [-7.332, -2.372, 5.725], [-7.847, -7.826, 5.725], [-7.872, -4.988, 6.167], [-8.387, -10.443, 6.167], [-4.017, -5.349, 6.216], [-4.532, -10.804, 6.216], [-1.603, -1.906, 6.498], [-2.118, -7.36, 6.498], [-5.532, -2.584, 6.416], [-6.047, -8.039, 6.416], [-3.589, -1.994, 6.51], [-4.104, -7.449, 6.51], [-5.825, -0.501, 7.259], [-6.34, -5.956, 7.259], [-1.396, -3.874, 7.388], [-1.911, -9.328, 7.388], [-1.102, -1.205, 8.132], [-1.617, -6.659, 8.132], [-5.934, -3.222, 8.112], [-6.449, -8.677, 8.112], [-3.88, -4.878, 8.302], [-4.396, -10.332, 8.302], [-4.112, -2.791, 9.195], [-4.627, -8.245, 9.195], [-7.661, -2.682, 9.07], [-8.176, -8.136, 9.07], [-5.894, -5.2, 8.887], [-6.409, -10.655, 8.887], [-2.092, -4.782, 8.903], [-2.608, -10.237, 8.903], [-7.602, -4.854, 9.646], [-8.118, -10.308, 9.646], [-2.247, -3.182, 9.888], [-2.762, -8.636, 9.888], [-4.833, -1.161, 9.973], [-5.348, -6.616, 9.973], [-5.128, -3.896, 10.588], [-5.639, -9.354, 10.587], [-2.025, -0.451, 10.615], [-2.539, -5.908, 10.616], [-7.319, -2.092, 10.943], [-7.833, -7.554, 10.943], [-7.837, -5.384, 11.473], [-8.351, -10.836, 11.472], [-4.37, -5.497, 11.379], [-3.86, -0.05, 11.37], [-1.814, -2.051, 11.599], [-2.329, -7.509, 11.6], [-5.599, -2.458, 11.68], [-6.113, -7.918, 11.679], [-3.606, -2.164, 12.22], [-4.118, -7.627, 12.226], [-5.634, -0.455, 12.467], [-6.143, -5.924, 12.462], [-1.325, -3.927, 12.409], [-1.85, -9.391, 12.408], [-1.179, -1.153, 13.149], [-1.688, -6.605, 13.147], [-6.056, -3.215, 13.306], [-6.577, -8.665, 13.307], [-3.802, -4.704, 13.893], [-4.316, -10.147, 13.948], [-3.731, -2.659, 14.231], [-4.226, -8.095, 14.245], [-7.592, -2.179, 14.388], [-8.089, -7.629, 14.385], [-5.728, -5.265, 14.163], [-6.244, -10.716, 14.174], [-1.841, -4.674, 14.017], [-2.348, -10.131, 14.025], [-7.582, -5.232, 14.776], [-8.111, -10.716, 14.799], [-1.867, -3.126, 14.981], [-2.328, -8.575, 14.977], [-4.738, -1.307, 15.01], [-5.233, -6.736, 15.047], [-7.249, -3.319, 17.326], [-9.582, -5.309, 17.349], [-9.155, -8.246, 17.279], [-7.716, -0.333, 17.284], [-12.17, -4.288, 17.295], [-11.803, -7.242, 17.294], [-11.395, -10.26, 17.294], [-9.876, -2.32, 17.256], [-6.958, -6.272, 17.324], [-13.994, -9.244, 17.264], [-12.555, -1.339, 17.319], [-6.732, -1.718, 19.602], [-8.97, -3.712, 19.608], [-8.583, -6.713, 19.607], [-8.191, -9.659, 19.588], [-11.582, -2.717, 19.598], [-11.224, -5.71, 19.618], [-10.822, -8.671, 19.59], [-9.38, -0.746, 19.576], [-13.844, -4.721, 19.623], [-13.444, -7.685, 19.604], [-13.057, -10.661, 19.605], [-6.186, -0.161, 21.907], [-8.417, -2.144, 21.907], [-8.017, -5.12, 21.907], [-7.616, -8.095, 21.907], [-11.049, -1.152, 21.907], [-10.648, -4.128, 21.907], [-10.248, -7.103, 21.907], [-9.848, -10.078, 21.907], [-13.28, -3.136, 21.907], [-12.88, -6.111, 21.907], [-12.48, -9.086, 21.907], [-7.406, -3.467, 24.26], [-9.638, -5.45, 24.26], [-9.237, -8.425, 24.26], [-7.807, -0.491, 24.26], [-12.27, -4.458, 24.26], [-11.869, -7.434, 24.26], [-11.469, -10.409, 24.26], [-10.038, -2.475, 24.26], [-7.006, -6.442, 24.26], [-14.1, -9.417, 24.26], [-12.67, -1.483, 24.26]]}, "run_times": ["search of a film's placings with PET-MAD (124 atoms): 91 s on 16 vCPUs (Intel Xeon).", "r²SCAN+rVV10 relaxation of a slab, 5 runs (44 to 124 atoms): 84 to 597 s each on 16 vCPUs (AMD EPYC).", "r²SCAN+rVV10 levels of a slab (124 atoms): 141 s on 16 vCPUs (AMD EPYC)."]}